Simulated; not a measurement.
{"fragment": "SiHCl2", "formula": "SiHCl2", "covered_by": "F*, 25 in the cell, or 16.3 a nm²", "face": "NbSi₂(10-12)", "about": "Part of a network of reactions for the thermal atomic layer deposition of NbSi2 on itself. The slab was cut from the crystal at rev-vdW-DF2's lattice (a = 4.810, c = 6.607 Å), and is 7.6 Å thick, with its lowest 52% of atoms held and Si outermost. In rev-vdW-DF2 it had the lowest surface energy, by only 1 to 3%, of 24 endings of 6 low-index faces that aren't polar, each in its smallest cell, at chemical potentials midway between those of the film's equilibria with its two neighbouring solids. In rev-vdW-DF2's tests of this slab with Cl, CO and an adatom, a finer k-mesh than the energies' moved an energy of adsorption by up to 0.006 eV (0.5%), a wider cell (where the site was the same) by 0.01 eV (1.0%), and more held layers by 0.03 eV (2.5%), where the percentages are of those energies' mean size.", "method": "Plane-wave PAW DFT in our DFT code. rev-vdW-DF2 made the structures and vibrations, from starts that learned potentials proposed, and r²SCAN+rVV10, optB88-vdW and RPBE are single points on those structures. optB88-vdW is close kin to rev-vdW-DF2, so their agreement shows little. RPBE has no dispersion, so it binds large fragments too weakly, to the slab and to each other. A star marks what is adsorbed. Energies are electronic, with no zero-point energy unless they say so. PET-MAD ran with D3 dispersion. The slab is Nb27Si60, with its lowest 45 atoms held, in a cell of 1.53 nm² by 25 Å, with a dipole correction. Its k-mesh is 2×2 shifted for structures and 3×3 shifted for energies, which are extrapolated from a Gaussian smearing of 0.2 eV. Each energy had a search for lower electronic states. rev-vdW-DF2's also tested for a magnet, and the other methods have spin only where it found one. In a bond or a structure the slab's atoms are marked (s) and the layer's (l), and z is from the slab's highest atom under the layer alone. Atoms count as bonded within 1.22 times the sum of their covalent radii plus 0.1 Å, and hollows of different stacking aren't told apart. Wavenumbers are with the slab held still, so by the reduced mass the stretch of a bond to one of its atoms is too low, by up to about half where that atom is much the lighter. The layer is held still too, so the stretch of a heavy atom's bond to one of its light atoms can be several times too low. The layer's copies are spectators, and whatever the equation names is added to them. Every structure has that same count, which stay whole on the slab but are arranged anew, and its energy is taken against the layer alone, as its own search arranged it, which needn't be the lowest way. What is added can squeeze the spectators into the rest of a small cell, which can cost more than on a wide face at this coverage. Only a metal atom that is added, bare or in a complex, may bond to spectators, and not if one of its ligands is their like. Any other bond to one counts as another species, and so as another step. Whether such a layer would form, or last at a process's temperature, isn't tested here.", "the_layer_alone_in_rev-vdW-DF2": {"copies_by_their_bonds": {"F to 1 Si": 13, "F to 1 Nb and 1 Si": 10, "F to 2 Nb and 1 Si": 2}, "copies_under_a_slab_atom": 3, "it_rebuilds_the_face": "It moves atoms of the slab by up to about 1.6 Å."}, "known_errors": ["Against 9 binding energies of H, O and small molecules on Ru, Rh and Ir, derived from measurements, the mean absolute error was 0.33 eV (29% of the mean size) in rev-vdW-DF2, 0.49 (43%) in r²SCAN+rVV10, 0.33 (29%) in optB88-vdW and 0.29 (25%) in RPBE. In rev-vdW-DF2, all of them were too strong. RPBE's error is mostly that of NH₃ and two alkanes, which it binds too weakly or not at all. In rev-vdW-DF2, 7 differences between them of over 0.2 eV (0.61 on average) were 25% off, and 100% had the right sign. So rev-vdW-DF2 missed our pass mark (0.2 eV and 25%, with differences under 50% off and 85% right in sign). Trends between faces are barely tested. No measured case had a halogen, a precursor or a large ligand, or was on Mo or a compound.", "That check is of clean faces. Among spectators only two values were checked, water's binding among O on Ru and CO's barrier to burning among O on Rh (with 0.44 of a layer, against the measured 0.5), and the mean absolute error was 0.18 eV (20% of the mean size) in rev-vdW-DF2, 0.33 (37%) in r²SCAN+rVV10, 0.18 (21%) in optB88-vdW and 0.27 (30%) in RPBE. These are too few for a pass.", "A lower arrangement may exist. A fragment that is no step's reactant has seldom had such a start.", "Of 161 random states and tops on covered faces, a search twice as long from another seed found one lower by over 0.1 eV for 29 (18%), by 1.12 eV at most, and only a higher one for 25. It found one for 1 of the 2 that had none.", "In 14 random cases with no spin in the narrower cells, VASP's r²SCAN+rVV10 gave the saddles' heights over their two ends within 0.008 eV of this program's on average (1.0% of their mean size), and 0.04 eV at worst."], "search": "The learned potential PET-MAD relaxed 118 starts, and then 96 changes to the lowest. Some were set aside, as one of the slab's atoms left its site (44 starts); a spectator rose out of contact with the slab (20 starts); it broke up (12 starts); it bonded to a spectator (4 starts). Another learned potential relaxed the lowest again. DFT relaxed 2 of the proposed structures.", "reaction": "2 HCl(g) + SiH4(g) → SiHCl2* + 2.5 H2(g)", "its_energy_eV": {"covered": {"r²SCAN+rVV10": -0.68, "optB88-vdW": -0.84, "RPBE": 0.33, "signs": "differ, but only by RPBE's"}, "clean": {"rev-vdW-DF2": -2.49, "r²SCAN+rVV10": -2.58, "optB88-vdW": -2.51, "RPBE": -1.56}}, "rise_from_the_clean_face_eV": {"r²SCAN+rVV10": 1.9, "optB88-vdW": 1.66, "RPBE": 1.88, "signs": "agree"}, "in_rev-vdW-DF2": {"bonded": "Si to 1 Si", "bonded_on_the_clean_face": "Si to 1 Nb and 1 Si; H to 1 Nb", "bonds_to_the_slab_Å": {"Si2–Si(s)": [2.4]}, "own_bonds_Å": {"Cl1–Si2": 2.05, "Si2–H3": 1.48, "Si2–Cl4": 2.05}, "bader_charge_e": 0.19, "bader_charges_e": {"Cl1": -0.7, "Si2": 2.2, "H3": -0.6, "Cl4": -0.71}, "work_function_eV": {"the_layer_alone": 6.32, "with_it": 6.21}, "wavenumbers_cm-1": "33 43 54 102 111 194 307 506 570 725 766 2203", "to_the_nearest_spectators_Å": ["Si2–F(l) 3.06", "Si2–F(l) 3.18", "Si2–F(l) 3.19"], "structure_Å": "Cl1 0.00 0.00 3.08; Si2 0.09 1.74 2.01; H3 -1.22 2.43 2.03; Cl4 1.51 3.01 2.79; Si(s) 0.89 1.15 -0.18; F(l) -2.21 0.37 0.55; F(l) -0.54 3.37 -0.64; F(l) 1.44 -0.43 0.11"}, "doubts": ["Some of these results are doubtful; see the notes after them."], "notes_on_the_results": {"doubts": ["SiHCl2*, with the layer, moves an atom of the slab by about 1.47 Å, so it doesn't simply lie on the face as that was cut.", "In rev-vdW-DF2 1 of 2 starts of SiHCl2* didn't stay as they were. The lowest of those bonded to a spectator, or changed or pushed off one, 1.02 eV below the given state, which may be short-lived."]}, "run_times": ["a search for a fragment's layers with the learned potential PET-MAD (123 atoms): 4,929 s on 16 vCPUs (AMD EPYC).", "anneals by molecular dynamics, and relaxations with a learned potential, and not DFT (112 atoms): 161 s on one shared H100.", "relaxations with a learned potential, and not DFT, 2 runs (112 to 116 atoms): 1 to 2 s each on one shared H100.", "rev-vdW-DF2 relaxation of a slab in our DFT code, 7 runs (112 to 116 atoms): 68 to 471 s each on 16 vCPUs (AMD EPYC, Intel Xeon).", "rev-vdW-DF2 single point on a slab in our DFT code, with a search for lower electronic states, 4 runs (112 to 116 atoms): 32 to 588 s each on 16 vCPUs (AMD EPYC, Intel Xeon).", "a search for a fragment's poses with the learned potential PET-MAD (91 atoms): 457 s on 16 vCPUs (AMD EPYC).", "a search for a fragment's poses among spectators with the learned potential PET-MAD (116 atoms): 1,465 s on 16 vCPUs (AMD EPYC).", "r²SCAN+rVV10 single point on a slab in our DFT code, with a search for lower electronic states, 2 runs (112 to 116 atoms): 146 to 268 s each on 16 vCPUs (AMD EPYC, Intel Xeon).", "optB88-vdW single point on a slab in our DFT code, with a search for lower electronic states, 2 runs (112 to 116 atoms): 81 to 93 s each on 16 vCPUs (Intel Xeon).", "RPBE single point on a slab in our DFT code, with a search for lower electronic states, 2 runs (112 to 116 atoms): 42 to 77 s each on 16 vCPUs (AMD EPYC, Intel Xeon).", "rev-vdW-DF2 force constants of an adsorbate by finite differences in our DFT code (116 atoms): 878 s on 16 vCPUs (Intel Xeon)."]}